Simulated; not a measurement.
{"formula": "PbSe3", "space_group": "P2_1/m", "property": "shifts of the vibrations at Γ with pressure", "method": {"name": "harmonic modes at Γ, from force constants by displacements in r²SCAN+rVV10, in cells with 1% less and more volume, with the shape and atoms relaxed", "program": "The DFT code, with our own scripts for the modes and their slopes", "known_error": "In our tests on 14 insulators without moments, half of 62 measured slopes, all under 10 cm⁻¹ per GPa, were met within 0.4, and nine in ten within 1.1."}, "notes": ["A Grüneisen parameter is −d ln ν/d ln V, and a slope is that times the frequency over the bulk modulus, both at zero pressure and 0 K.", "Under 50 cm⁻¹ neither a Grüneisen parameter nor a slope counts as a value, since a small error in the forces can change them much.", "In our tests, two codes' Grüneisen parameters differed by up to 0.15 for lines above 170 cm⁻¹, and mostly by up to 0.4 for those from 90 to 150, and none under 90 was compared. For a line near 90 cm⁻¹ that pressure softens fast, they were −5.9 and −4.4.", "Polar modes are taken at their transverse frequencies.", "The cell's angles change too, so the axes' changes needn't add up to the volume's.", "The vibrations are calculated without spin–orbit coupling, which can shift them with such heavy atoms.", "The remaining notes are on the crystal's structure and ground state.", "Without spin–orbit coupling, the gap in r²SCAN+rVV10 of a compound of Pb, Bi or Po can be far wider than the real one, as it is in PbTe and Bi₂Te₃."], "caution": "Some of these results are doubtful; see the notes after them.", "values": {"highest_mode_slope_cm-1_per_GPa": -3.9, "highest_mode_gruneisen_parameter": -0.2, "least_gruneisen_parameter_of_modes_from_50_cm-1": -0.3, "modes": [{"frequency_cm-1": 26, "symmetry": "Bu", "allowed_in": "infrared", "gruneisen_parameter": null, "slope_cm-1_per_GPa": null, "kinetic_energy_and_motion": "Se 68%, Pb 32%; shifts Se₂ groups"}, {"frequency_cm-1": 30, "symmetry": "Au", "allowed_in": "infrared", "gruneisen_parameter": null, "slope_cm-1_per_GPa": null, "kinetic_energy_and_motion": "Se 82%, Pb 18%"}, {"frequency_cm-1": 35, "symmetry": "Ag", "allowed_in": "Raman", "gruneisen_parameter": null, "slope_cm-1_per_GPa": null, "kinetic_energy_and_motion": "Se 99%"}, {"frequency_cm-1": 44, "symmetry": "Bg", "allowed_in": "Raman", "gruneisen_parameter": null, "slope_cm-1_per_GPa": null, "kinetic_energy_and_motion": "Pb 76%, Se 24%"}, {"frequency_cm-1": 49, "symmetry": "Ag", "allowed_in": "Raman", "gruneisen_parameter": null, "slope_cm-1_per_GPa": null, "kinetic_energy_and_motion": "Pb 77%, Se 23%"}, {"frequency_cm-1": 52, "symmetry": "Bu", "allowed_in": "infrared", "gruneisen_parameter": 3.6, "slope_cm-1_per_GPa": 10.2, "kinetic_energy_and_motion": "Se 77%, Pb 23%; shifts Se₂ groups"}, {"frequency_cm-1": 64, "symmetry": "Au", "allowed_in": "infrared", "gruneisen_parameter": 2.6, "slope_cm-1_per_GPa": 8.9, "kinetic_energy_and_motion": "Se 89%; turns Se₂ groups"}, {"frequency_cm-1": 64, "symmetry": "Ag", "allowed_in": "Raman", "gruneisen_parameter": 1.7, "slope_cm-1_per_GPa": 6.0, "kinetic_energy_and_motion": "Pb 93%"}, {"frequency_cm-1": 82, "symmetry": "Bu", "allowed_in": "infrared", "gruneisen_parameter": 3.7, "slope_cm-1_per_GPa": 16.6, "kinetic_energy_and_motion": "Se 78%, Pb 22%; stretches Pb–Se"}, {"frequency_cm-1": 93, "symmetry": "Ag", "allowed_in": "Raman", "gruneisen_parameter": 0.3, "slope_cm-1_per_GPa": 1.4, "kinetic_energy_and_motion": "Se 96%; stretches Pb–Se"}, {"frequency_cm-1": 106, "symmetry": "Bg", "allowed_in": "Raman", "gruneisen_parameter": -0.1, "slope_cm-1_per_GPa": -0.3, "kinetic_energy_and_motion": "Se 99%; turns Se₂ groups"}, {"frequency_cm-1": 112, "symmetry": "Au", "allowed_in": "infrared", "gruneisen_parameter": 0.0, "slope_cm-1_per_GPa": 0.1, "kinetic_energy_and_motion": "Se 76%, Pb 24%; stretches Pb–Se"}, {"frequency_cm-1": 115, "symmetry": "Bg", "allowed_in": "Raman", "gruneisen_parameter": 0.2, "slope_cm-1_per_GPa": 1.1, "kinetic_energy_and_motion": "Se 78%, Pb 22%; stretches Pb–Se"}, {"frequency_cm-1": 116, "symmetry": "Bu", "allowed_in": "infrared", "gruneisen_parameter": 0.7, "slope_cm-1_per_GPa": 4.6, "kinetic_energy_and_motion": "Se 98%; turns Se₂ groups"}, {"frequency_cm-1": 122, "symmetry": "Bg", "allowed_in": "Raman", "gruneisen_parameter": 0.1, "slope_cm-1_per_GPa": 0.6, "kinetic_energy_and_motion": "Se 100%; shifts Se₂ groups"}, {"frequency_cm-1": 141, "symmetry": "Ag", "allowed_in": "Raman", "gruneisen_parameter": -0.1, "slope_cm-1_per_GPa": -0.5, "kinetic_energy_and_motion": "Se 100%; shifts Se₂ groups"}, {"frequency_cm-1": 145, "symmetry": "Ag", "allowed_in": "Raman", "gruneisen_parameter": 0.0, "slope_cm-1_per_GPa": 0.0, "kinetic_energy_and_motion": "Se 77%, Pb 23%; stretches Pb–Se"}, {"frequency_cm-1": 152, "symmetry": "Bu", "allowed_in": "infrared", "gruneisen_parameter": -0.3, "slope_cm-1_per_GPa": -2.3, "kinetic_energy_and_motion": "Se 73%, Pb 27%; stretches Pb–Se"}, {"frequency_cm-1": 165, "symmetry": "Ag", "allowed_in": "Raman", "gruneisen_parameter": 0.1, "slope_cm-1_per_GPa": 0.9, "kinetic_energy_and_motion": "Se 99%"}, {"frequency_cm-1": 348, "symmetry": "Bu", "allowed_in": "infrared", "gruneisen_parameter": -0.18, "slope_cm-1_per_GPa": -3.3, "kinetic_energy_and_motion": "Se 100%; stretches Se–Se"}, {"frequency_cm-1": 365, "symmetry": "Ag", "allowed_in": "Raman", "gruneisen_parameter": -0.2, "slope_cm-1_per_GPa": -3.9, "kinetic_energy_and_motion": "Se 100%; stretches Se–Se"}], "bulk_modulus_GPa": 18, "percent_change_of_axes_for_1_percent_of_volume": {"a": 0.26, "b": 0.09, "c": 0.51}}, "structure": {"cell": {"a": 6.066, "b": 4.195, "c": 9.632, "beta": 105.53}, "sites": [["Pb", "2e", 0.2191, 0.25, 0.4126], ["Se", "2e", 0.6929, 0.25, 0.3772], ["Se", "2e", 0.7371, 0.25, -0.0548], ["Se", "2e", 1.0277, 0.25, 0.8506]], "relaxed_in": "r²SCAN+rVV10", "starting_structure": "a calculated one from the Alexandria database"}, "ground_state": {"method": "r²SCAN+rVV10", "program": "dft", "energy_above_hull_meV_per_atom": 93, "magnetic_order": "none"}, "notes_on_the_results": {"notes": ["In its harmonic spectrum, by frozen waves, a mode at Γ or on the zone's boundary is too soft, beside the calculation's noise, to be sure of its frequency or that it's real.", "The remaining notes are on the crystal's structure and ground state.", "The crystal's relaxation moved far from the starting structure."]}, "run_times": {"this_property": ["r²SCAN+rVV10 relaxation in a fixed cell, 9 runs (8 atoms, 168 k-points): from 9 s (1 step) to 36 s (7 steps) on 16 vCPUs (AMD EPYC), summing to 2.7 min.", "r²SCAN+rVV10 finite-difference Γ-point phonons with their ground state (8 atoms, 168 k-points): 68 s on 16 vCPUs (AMD EPYC).", "r²SCAN+rVV10 finite-difference Γ-point phonons with their ground state, 3 runs (8 atoms, 600 k-points): 9.7 to 9.9 min each on 16 vCPUs (Intel Xeon), summing to 29 min.", "Together these used 8.8 vCPU-hours."]}}